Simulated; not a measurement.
{"formula": "Tb2Cu(SO4)2(OH)4", "space_group": "P2_1/c", "property": "magnetic ground state among collinear orders", "method": {"name": "r²SCAN+U (U = 3 eV on Cu)", "program": "our DFT code", "known_error": "It can choose the wrong order, or give one to a crystal that really has none, and on three antiferromagnets of divalent Cu in our tests, r²SCAN with a U made the strongest coupling 1.3 to 1.9 times the measured one. Its competing phases and elements may have used one too. Put on one zero, their energies agreed within 0.13 meV per atom in nine of ten, but about one magnetic run in fifty ended in another state."}, "notes": ["The moments are spins alone, and a site's is that within a sphere whose radius is about 0.4 of its atom's shortest bond.", "A label such as O2 counts that element's sites, in the structure's order.", "Tb is calculated as trivalent, with its 4f electrons held in the core, so their moment and levels are left out. Its PAW file is pslibrary's, regenerated with an added f projector that was set by agreement with VASP.", "Tb's filled 4f level can really lie above the anions' bands, and narrow the gap greatly.", "In our tests on ten oxides and oxychlorides of divalent Cu, the gap in r²SCAN with a U missed measured ones by 0.4 eV on average, and was from 1.0 too narrow to 0.4 too wide."], "caution": "Some of these results are doubtful; see the notes after them.", "values": {"magnetic_order_without_4f_moments": "antiferromagnetic", "kind_of_order_is_decided_in_this_method": true, "net_moment_without_4f_moments_μB_per_formula_unit": 0.0, "site_moments_without_4f_moments_μB": {"Cu": [0.71, -0.71], "O2": [0.03, -0.03]}, "list_of_orders": [{"order": "the ground state's order (spins opposed in none of the Cu–Cu pairs at 6.27 Å, all at 6.31 Å and none at 6.67 Å)", "energy_meV_per_magnetic_atom": -4.6}, {"order": "spins opposed in all of the Cu–Cu pairs at 6.27 Å, all at 6.31 Å and none at 6.67 Å", "energy_meV_per_magnetic_atom": -4.6}, {"order": "spins opposed in none of the Cu–Cu pairs at 6.27 Å, half at 6.31 Å and all at 6.67 Å", "energy_meV_per_magnetic_atom": -2.7}, {"order": "spins opposed in all of the Cu–Cu pairs at 6.27 Å, half at 6.31 Å and all at 6.67 Å", "energy_meV_per_magnetic_atom": -2.6}, {"order": "parallel spins", "energy_meV_per_magnetic_atom": 0}]}, "structure": {"cell": {"a": 6.273, "b": 6.671, "c": 10.724, "beta": 98.17}, "sites": [["Tb", "4e", 0.0763, 0.0074, 0.3188], ["Cu", "2a", 0, 0, 0], ["H", "4e", 0.2497, 0.7139, 0.6238], ["H", "4e", 0.2736, 0.6207, 0.3868], ["S", "4e", 0.361, 0.1701, 0.629], ["O", "4e", 0.1046, 0.6826, 0.6376], ["O", "4e", 0.1219, 0.6573, 0.373], ["O", "4e", 0.1958, 0.0575, 0.5404], ["O", "4e", 0.2505, 0.1937, 0.744], ["O", "4e", 0.4102, 0.1387, 0.076], ["O", "4e", 0.449, 0.5426, 0.8391]], "relaxed_in": "r²SCAN+U (U = 3 eV on Cu)", "starting_structure": "a measured one from the Crystallography Open Database"}, "ground_state": {"method": "r²SCAN+U", "program": "our DFT code", "energy_above_hull_meV_per_atom": 0}, "notes_on_the_results": {"notes": ["By their coarse meshes of k-points, the list's energies can be several meV off.", "Spins are parallel out to 6.27 Å, and opposed in all of the Cu–Cu pairs at 6.31 Å and in none at 6.67 Å. The spins form alternating (001) layers, 5.3 Å apart. With its spins parallel, the net moment is 1.00 μB per formula unit, which counts the spin outside the spheres too.", "This is the lowest state found from nine collinear starts. The list's distances and energies, per Cu, are from rougher runs with fewer k-points, on the structure relaxed from parallel spins. With the full k-points, and relaxed only where that promised a gain, this state lies 4.6 meV per Cu below parallel spins. Relaxing this order promised next to no gain, so its structure is the one to which the parallel start relaxed. The list leaves out further states, from −2.3 up.", "The electrons with a U may settle in several states, and this is the lowest that a search found in this cell."]}}